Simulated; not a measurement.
{"kind": "a ferroelectric domain wall's energy and its barrier to moving", "material": "Zr₀.₇₅Hf₀.₂₅O₂ (ordered, with one Hf in each 12-atom cell)", "phase": "the polar orthorhombic phase (Pca2₁), with its long axis a, its polar and spacer layers of oxygen stacked along b, and its polar axis c. Its non-polar parent is taken as the cubic fluorite", "condition": "on its own relaxed lattice", "wall": "180° wall on (010), with the tetragonal pattern kept and the polar layers shifted by half a cell", "domains": "B is A under the operation (a,−b,−c) about a cation's site of the cubic fluorite. The tetragonal pattern is the oxygen columns' alternating shift along a.", "route": "As the wall moves, each oxygen stays within its own tetrahedron of cations.", "method": "Plane-wave PAW DFT at 0 K, with no applied field and no zero-point energy, in our DFT code, whose builds are named with the runs below. The main method is r²SCAN+rVV10, on whose forces the structures were relaxed. The periodic cell has 132 sites and two walls, and is 56 Å long. Its first two vectors are the single domain's, and its third was free. The two domains were joined at a plane and relaxed, from 1 start. The learned potential PET-MAD then relaxed 15 shaken or shifted copies of one wall, and DFT tried 1 of the other forms that it found. The step is a climbing elastic band of 7 images, on which one wall moves by 5.05 Å to its next like place, everywhere at once. PET-MAD relaxed 6 starting paths, and DFT 1 of them, with steps that the potential proposed. For those starts and steps, a rough term for long-range electric fields was added to the potential. All that was done again in r²SCAN and PBEsol, each from its own relaxed crystal. The values in LDA and HSE06 are single points on the main method's structures, stretched to each one's own lattice, which tend to agree better than separate relaxations would. Our DFT code's energies are on a 4×4×1 k-mesh through Γ, where the relaxations had it shifted, at a cutoff of 540 eV (510 in HSE06). Its search for lower electronic states was on for each of those points, which were closed shells, without spin. A real wall moves far more easily, by small nuclei and with the help of heat.", "numerical_checks": "In a few early wurtzites and PbTiO₃, VASP's wall energies and barriers on the same structures lay within 3% of these. In 19 walls a search three times as wide changed no energy by over 0.1%, and lowered no barrier by over 3.4 mJ/m² (7%). In short cells of 17 wurtzites and PbTiO₃ the RPA's wall energies lay 3 to 14% over r²SCAN's, and its barriers within 9%. In AgI, CuI and CuBr its energies were 25 to 290% higher, and its barriers up to 41%. In nine fluorites its energies lay within 3%, but for the Pbca wall's, which were about 10 mJ/m² (35 to 71%) lower, and its barriers were up to 54% higher. In longer cells GaN's values moved by under 1%, and the energy and barrier of PbTiO₃'s 90° wall by 1.5 and 11%.", "series": ["Domain walls in Zr₀.₇₅Hf₀.₂₅O₂ (ordered, with one Hf in each 12-atom cell), on its own relaxed lattice, changing the wall", "The 180° wall on (010), with the tetragonal pattern kept and the polar layers shifted by half a cell, moving so that each oxygen stays within its own tetrahedron of cations, in crystals of the fluorite family on their own lattices, changing the crystal"], "lab_check": "No measured wall energy, barrier or binding energy was found for HfO₂ or ZrO₂, so these values are unchecked. Of the first twelve 180° walls calculated in Hf₀.₅Zr₀.₅O₂, the main method's lowest is the one that is locally Pbca, which is the one that has been imaged (PMC8814215). That is a weak test, since earlier calculations agree. A preprint's line scans find more La at two of HfO₂'s walls than in the domains (arXiv:2603.15041), and our mark, set beforehand, was that La paired with a vacancy binds by over 0.05 eV at more than half of the walls. It does so at four of the six that were calculated, one of them by only 0.07 eV, and the other two give no binding, since the vacancy hops. That too is weak, as it tests only a sign, and our rule for telling a hop was settled after those runs.", "doubts": ["Some of these results are doubtful; see the notes after them."], "wall_energy_mJ_per_m2": {"r²SCAN+rVV10": 309.8, "r²SCAN": 287.5, "PBEsol": 292.6, "LDA": 313.5, "HSE06": 276.3}, "barrier_to_one_step_mJ_per_m2": {"r²SCAN+rVV10": 68.3, "r²SCAN": 64.3, "PBEsol": 70.1, "LDA": 63.9, "HSE06": 71.0}, "agreement": "The methods agree on the sign of the wall's energy, and span 12% of the largest value. The methods agree on the sign of the barrier, and span 10% of the largest value.", "frame": "The wall lies in the xy plane, with the domain A above it and B below, and a step moves it upwards, so that B grows. From the non-polar parent, A's cations are shifted against its anions towards +x, and B's towards −x, and at a 90° wall both towards +z as well. A row is a line of atoms along x.", "in_r²SCAN+rVV10": {"single_domain": {"lattice_Å": {"a": 5.261, "b": 5.05, "c": 5.073}, "change_of_polarisation_as_the_wall_passes_by_Berry_phases_µC_per_cm2": 107.8}, "expansion_across_the_wall_pm": 8, "offset_of_A's_cation_lattice_from_B's_along_x_and_y_pm": [5, 0], "rows_across_the_wall": {"columns": "element, height above the wall (Å), shift along x (Å) from the middle of its four cations in the cubic parent", "rows": ["O -8.8 0.546", "O -8.8 0.569", "O -6.3 0.010", "O -6.3 0.011", "O -3.8 0.430", "O -3.8 0.499", "O -1.3 0.052", "O -1.3 -0.050", "O 1.3 -0.050", "O 1.3 0.049", "O 3.8 -0.430", "O 3.8 -0.501", "O 6.3 -0.009", "O 6.3 -0.012", "O 8.8 -0.546", "O 8.8 -0.571"]}, "bonds_and_charges": {"about": "An ion's neighbours are the counter-ions within 1.27 times the mean of its three shortest bonds.", "in_a_domain": {"Zr": {"ions_by_number_of_neighbours": {"7": 3}, "shortest_mean_longest_bond_Å": [2.033, 2.16, 2.259], "least_and_most_Bader_charge": [2.69, 2.69]}, "O": {"least_and_most_Bader_charge": [-1.36, -1.34]}, "Hf": {"ions_by_number_of_neighbours": {"7": 1}, "shortest_mean_longest_bond_Å": [2.031, 2.144, 2.233], "least_and_most_Bader_charge": [2.73, 2.73]}}, "within_2.9_Å_of_the_wall": {"Zr": {"ions_by_number_of_neighbours": {"7": 4, "8": 1}, "shortest_mean_longest_bond_Å": [2.035, 2.185, 2.408], "least_and_most_Bader_charge": [2.69, 2.7]}, "O": {"least_and_most_Bader_charge": [-1.37, -1.34]}, "Hf": {"ions_by_number_of_neighbours": {"8": 1}, "shortest_mean_longest_bond_Å": [2.061, 2.227, 2.395], "least_and_most_Bader_charge": [2.73, 2.73]}}, "the_same_at_the_top_of_the_step": {"Hf": {"ions_by_number_of_neighbours": {"7": 2}, "shortest_mean_longest_bond_Å": [2.038, 2.177, 2.382], "least_and_most_Bader_charge": [2.73, 2.73]}, "Zr": {"ions_by_number_of_neighbours": {"8": 4}, "shortest_mean_longest_bond_Å": [2.038, 2.24, 2.579], "least_and_most_Bader_charge": [2.69, 2.7]}, "O": {"least_and_most_Bader_charge": [-1.36, -1.33]}}}, "step": {"wall's_area_in_the_cell_Å2": 26.7, "images'_energies_meV": [0, 31, 80, 108, 114, 108, 80, 31, 0], "share_of_the_step's_dipole_by_formal_charges": [0.0, 0.13, 0.26, 0.38, 0.5, 0.63, 0.74, 0.88, 1.0], "furthest_move": "O, by 0.72 Å", "order": "The cell's 4 moving rows go one after another.", "field_that_would_tilt_every_image_below_the_start_to_first_order_MV_per_cm": 3.4}}, "in_r²SCAN": {"lattice_Å": {"a": 5.276, "b": 5.061, "c": 5.087}, "change_of_polarisation_as_the_wall_passes_by_Berry_phases_µC_per_cm2": 103.6}, "in_PBEsol": {"lattice_Å": {"a": 5.249, "b": 5.042, "c": 5.063}, "change_of_polarisation_as_the_wall_passes_by_Berry_phases_µC_per_cm2": 108.9}, "band_edges": {"about": "On the k-mesh, with the potentials lined up in the middles of the domains.", "r²SCAN+rVV10": {"gap_of_a_single_domain_eV": 4.476, "gap_of_the_cell_with_walls_eV": 4.354, "shifts_of_its_valence_and_conduction_edges_eV": [0.11, -0.01]}, "HSE06": {"gap_of_a_single_domain_eV": 5.595, "gap_of_the_cell_with_walls_eV": 5.464, "shifts_of_its_valence_and_conduction_edges_eV": [0.12, -0.01]}}, "structure_in_r²SCAN+rVV10": {"about": "The atoms within 5.5 Å of the plane where the domains were joined, in Å.", "cell": [[5.073, 0.0, 0.0], [0.0, 5.261, 0.0], [0.15, 0.002, 55.707]], "atoms": ["Hf -0.007 0.149 -5.160", "Zr 2.530 2.479 -5.151", "O 1.719 0.745 -4.097", "O 4.269 1.844 -4.095", "O 1.799 3.359 -3.501", "O 4.328 4.497 -3.528", "Zr 0.059 2.740 -2.477", "Zr 2.601 -0.121 -2.479", "O 1.349 1.508 -1.314", "O 3.892 1.104 -1.312", "O 1.246 4.200 -1.212", "O 3.791 3.693 -1.212", "Hf 0.002 0.043 0.008", "Zr 2.539 2.574 0.007", "O 1.187 1.104 1.324", "O 3.730 1.507 1.325", "O 1.285 3.692 1.224", "O 3.830 4.199 1.224", "Zr -0.054 2.739 2.490", "Zr 2.476 -0.122 2.493", "O 0.809 1.844 4.107", "O 3.359 0.745 4.109", "O 0.748 4.497 3.540", "O 3.277 3.357 3.512", "Hf 0.012 0.149 5.174", "Zr 2.548 2.479 5.166"]}, "notes_on_the_results": {"doubts": ["In r²SCAN+rVV10: The cell's two walls aren't alike, so the energy rests on their mean, while the step is one's."]}, "run_times": ["r²SCAN+rVV10 relaxation of the unit cell in our DFT code, with starts or steps proposed by the learned potential PET-MAD, and its Berry phases (12 atoms): 59 s on 8 vCPUs (AMD EPYC).", "r²SCAN+rVV10 relaxations and elastic bands of a clean wall in our DFT code, with starts or steps proposed by the learned potential PET-MAD and a rough term for long-range fields (132 atoms): 4,038 s on 16 vCPUs (Intel Xeon).", "r²SCAN+rVV10 single points in our DFT code, with a search for lower electronic states (132 atoms): 2,470 s on 16 vCPUs (Intel Xeon).", "LDA relaxation of the unit cell in our DFT code, with starts or steps proposed by the learned potential PET-MAD, and its Berry phases (12 atoms): 176 s on 8 vCPUs (Intel Xeon).", "LDA single points in our DFT code, with a search for lower electronic states (132 atoms): 247 s on 16 vCPUs (Intel Xeon).", "HSE06 relaxation of the unit cell in our DFT code, with starts or steps proposed by the learned potential PET-MAD (12 atoms): 83 s on 8 vCPUs (Intel Xeon).", "HSE06 single points in our DFT code, with a search for lower electronic states (132 atoms): 3,917 s on 32 vCPUs (AMD EPYC).", "r²SCAN relaxation of the unit cell in our DFT code, with starts or steps proposed by the learned potential PET-MAD, and its Berry phases (12 atoms): 52 s on 8 vCPUs (AMD EPYC).", "r²SCAN relaxations and elastic bands of a clean wall in our DFT code, with starts or steps proposed by the learned potential PET-MAD and a rough term for long-range fields (132 atoms): 5,206 s on 16 vCPUs (Intel Xeon).", "r²SCAN single points in our DFT code, with a search for lower electronic states (132 atoms): 918 s on 16 vCPUs (Intel Xeon).", "PBEsol relaxation of the unit cell in our DFT code, with starts or steps proposed by the learned potential PET-MAD, and its Berry phases (12 atoms): 159 s on 8 vCPUs (Intel Xeon).", "PBEsol relaxations and elastic bands of a clean wall in our DFT code, with starts or steps proposed by the learned potential PET-MAD and a rough term for long-range fields (132 atoms): 2,119 s on 16 vCPUs (AMD EPYC).", "PBEsol single points in our DFT code, with a search for lower electronic states (132 atoms): 367 s on 16 vCPUs (Intel Xeon)."]}